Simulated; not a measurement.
{"formula": "Li2MnSiO4", "space_group": "Pmn2_1", "property": "spontaneous polarisation and its reversal", "method": {"name": "r²SCAN+U (U = 1.7 eV on Mn), by the Berry phase along a path from a relaxed non-polar structure, at 0 K", "program": "The DFT code, with our own scripts for that structure, the path, the branch and the barrier", "known_error": "No measurement tests this route's polarisation, but those of 22 ferroelectric phases were typically 28% from the measured ones in our tests."}, "notes": ["The polarisation by this route is the change from the reference, a non-polar structure halfway to the reversed crystal, on the one branch that the Berry phase follows over 11 points of a path from there to the crystal, which are interpolated and not relaxed. It is the charge that this route carries, and one that moves other atoms, or turns whole molecules, can give another size or the opposite sign.", "The reference was relaxed with its symmetry held, and is given with its own axes, origin and order of sites.", "The reference is the top of the path. Another route could be easier.", "Of six far references that were found, DFT was given only the two that a learned potential, PET-OMat, chose after relaxing each itself. No value here is the potential's.", "References were sought only in the cell of the crystal's magnetic order. An antipolar order that needs a larger cell wasn't tried, and could lie far lower, even below the crystal.", "The remaining notes are on the crystal's structure and ground state.", "In our tests on oxides of divalent Mn or Ni, the gap in r²SCAN with a U was mostly too narrow, by up to 1.8 eV.", "r²SCAN+U can choose the wrong magnetic order, or give one to a crystal that really has none."], "caution": "Some of these results are doubtful; see the notes after them.", "structure": {"cell": {"a": 6.312, "b": 5.343, "c": 4.968}, "sites": [["Li", "4b", 0.2492, 0.1691, 0], ["Mn", "2a", 0, 0.3297, 0.4971], ["Si", "2a", 0, 0.6793, 0.0071], ["O", "2a", 0, 0.3839, 0.913], ["O", "2a", 0, 0.6875, 0.3365], ["O", "4b", 0.2118, 0.8212, 0.8932]], "relaxed_in": "r²SCAN+U (U = 1.7 eV on Mn)", "starting_structure": "a measured one from the Crystallography Open Database"}, "values": {"spontaneous_polarisation_μC_per_cm2": null, "switching_barrier_upper_bound_meV_per_atom": 157, "polar_well_depth_upper_bound_meV_per_atom": 157, "ideal_switching_field_upper_bound_MV_per_cm": null, "polarisation_by_this_route_μC_per_cm2": 5.0, "its_components_along_the_axes_μC_per_cm2": {"c": -5.0}, "quanta_between_branches_μC_per_cm2": {"c": 47.5}, "shifts_along_the_polarisation_Å": {"Li": 0.04, "Mn": 0.06, "Si": 0.01, "O1": -0.73, "O2": -0.42, "O3": 0.58}, "reference_band_gap_eV": 3.7, "reference_energy_above_the_crystal_meV_per_atom": 157, "reference_structure": {"space_group": "Pmmn", "origin_choice": 2, "cell": {"a": 5.431, "b": 6.289, "c": 4.975}, "sites": [["Li", "4e", 0.25, 0.0164, 0.2018], ["Mn", "2a", 0.25, 0.25, 0.7311], ["Si", "2b", 0.25, 0.75, 0.7559], ["O", "4e", 0.25, 0.5396, 0.5693], ["O", "4f", 0.5074, 0.25, 0.0461]]}}, "ground_state": {"method": "r²SCAN+U", "program": "dft", "energy_above_hull_meV_per_atom": 0, "magnetic_order": "antiferromagnetic"}, "notes_on_the_results": {"notes": ["Those differ slightly, which adds to the error of any difference between the runs, and can by itself fail a check.", "The polarisation is given as this route's and not as the crystal's, since another route gives a much larger one, and a strong field might favour that. On this route the covalently bonded groups keep their own atoms, while on that one they exchange atoms.", "The shifts of the crystal's sites run from the reference to the crystal, and are measured from the mean of the O atoms. The largest shift in any direction is 1.13 Å, of O.", "No switching field is given, since on these unrelaxed paths it comes out higher for this route than for the one on which the groups exchange atoms.", "The path has a gap at every point that was calculated.", "Another reference, in space group Pmmn, lies 160 meV per atom above the crystal. Its unrelaxed path's barrier is 160 meV per atom. By that route the polarisation would be 90.0 μC/cm² along +c, since other atoms end in other places, and so more or less charge is carried across the crystal.", "Another reference, in space group P2_1/m, lies 14.9 meV per atom above the crystal. Its unrelaxed path's barrier is 614 meV per atom. It gives the same polarisation.", "Another reference, in space group C2/c, lies 131 meV per atom above the crystal. Its unrelaxed path's barrier is 778 meV per atom. It gives the same polarisation.", "The search went on to far references, which take a large shear, or a shift of over 1.2 Å for some atom or 0.56 Å as a root mean square. Their paths' values are printed only for comparison, since a real crystal may well not switch by so long a route.", "A far one, in space group P2/c, lies 371 meV per atom above the crystal. Its unrelaxed path's barrier is 371 meV per atom, and it carries 137 μC/cm².", "A far one, in space group P2/c, lies 371 meV per atom above the crystal. Its unrelaxed path's barrier is 429 meV per atom, and it carries 42.5 μC/cm².", "References in which each separate covalent group keeps its own atoms were tried too.", "The lowest of the other references has relaxed far from the crystal, and no firm path with a low barrier leads to it. So it may be just another form of the compound, and isn't taken for the top of the polar well.", "Another route, with another polarisation, has nearly the same barrier, so which of them is the easier isn't settled."]}, "run_times": {"this_property": ["r²SCAN+U relaxation, 6 runs (32 atoms, spin-polarised): from 11 s (36 k-points, 2 steps) to 27 s (32 k-points, 13 steps) on 16 vCPUs (AMD EPYC), summing to 1.9 min.", "r²SCAN+U single point, 3 runs (32 atoms, spin-polarised): from 18 s (144 k-points) to 21 s (5×5×5 k-mesh) on 16 vCPUs (AMD EPYC), summing to 57 s.", "r²SCAN+U relaxation, 4 runs (32 atoms, spin-polarised): from 28 s (3×3×3 k-mesh, 2 steps) to 7.3 min (32 k-points, 14 steps) on 4 vCPUs (Intel Xeon), summing to 11 min.", "r²SCAN+U relaxation, 3 runs (32 atoms, spin-polarised): from 72 s (36 k-points, 4 steps) to 2.1 min (36 k-points, 12 steps) on 16 vCPUs (Intel Xeon), summing to 4.6 min.", "r²SCAN+U single point, 2 runs (32 atoms, 5×5×5 k-mesh, spin-polarised): 1.8 to 2.4 min each on 4 vCPUs (Intel Xeon).", "r²SCAN+U single point with band energies, 4 runs (32 atoms, 5×5×5 k-mesh, spin-polarised): from 35 s (bands at 81 k-points) to 3.4 min (bands at 78 k-points) on 16 vCPUs (Intel Xeon), summing to 8.8 min.", "r²SCAN+U single point with band energies, 2 runs (32 atoms, 5×5×5 k-mesh, spin-polarised): 98 s (bands at 16 k-points) and 2.0 min (bands at 18 k-points) on 4 vCPUs (Intel Xeon).", "r²SCAN+U single point with Berry-phase polarisation, 39 runs (32 atoms, 4×4×4 k-mesh, spin-polarised): 3.5 to 12 min each on 4 vCPUs (Intel Xeon), summing to 4.9 h.", "r²SCAN+U single point with Berry-phase polarisation, 27 runs (32 atoms, 4×4×4 k-mesh, spin-polarised): 12 to 24 s each on 16 vCPUs (AMD EPYC), summing to 8.7 min.", "r²SCAN+U single point with band energies, 6 runs (32 atoms, spin-polarised): from 19 s (5×5×5 k-mesh, bands at 10 k-points) to 46 s (144 k-points, bands at 93 k-points) on 16 vCPUs (AMD EPYC), summing to 3.2 min.", "The learned potential PET-OMat, screening of polarisation-switching paths (32 atoms, 6 paths): 72 s on 4 vCPUs (AMD EPYC).", "Together these used 28 vCPU-hours."]}}